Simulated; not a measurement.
{"formula": "BaBeBr4", "space_group": "Pnna", "property": "relaxed structure and formation energy", "method": {"name": "r²SCAN+rVV10", "program": "dft"}, "notes": ["A learned potential took the relaxation's first steps, and DFT finished it. No distortion of lower symmetry was looked for, except any that an order of spins or orbitals brings, so the crystal may be unstable against one.", "The hull is built from a list of measured and predicted phases of these elements, in the same method. Most of those were relaxed by a learned potential and then loosely by DFT, which in a few left the potential's cell as it was.", "A label such as Br1 counts that element's sites, in the structure's order.", "The formation energy is relative to bcc Ba, hcp Be and solid Br₂.", "Our list of phases has no other structure of this formula, so none was compared.", "The gap of a halide in r²SCAN+rVV10 is typically 25 to 35% too narrow, by our tests."], "structure": {"cell": {"a": 7.345, "b": 10.034, "c": 9.858}, "sites": [["Ba", "4d", 0.1753, 0.25, 0.25], ["Be", "4c", 0.25, 0, 0.6786], ["Br", "8e", 0.0144, 0.0414, 0.8121], ["Br", "8e", 0.1757, 0.6729, 0.943]], "relaxed_in": "r²SCAN+rVV10", "before_relaxation": {"source": "a guess, made by putting other elements into another crystal's structure, and relaxing or resizing it with learned potentials", "space_group": "Pnna", "cell": {"a": 7.352, "b": 10.239, "c": 9.992}, "sites": [["Ba", "4d", 0.1777, 0.25, 0.25], ["Be", "4c", 0.25, 0, 0.676], ["Br", "8e", 0.0139, 0.039, 0.8078], ["Br", "8e", 0.1763, 0.6706, 0.9427]]}}, "values": {"formation_energy_eV_per_atom": -1.847, "energy_above_hull_meV_per_atom": 0, "cohesive_energy_eV_per_atom": 3.85, "band_gap_eV": 5.01, "gap_is_direct": true, "least_direct_gap_eV": 5.01, "density_g_per_cm3": 4.26, "volume_Å3_per_atom": 30.27, "magnetic_order": "none", "dimensions_of_bonding": 3, "is_polar": false, "nearest_neighbours_Å": {"Be–Br": 2.18, "Ba–Br": 3.3}, "neighbours": {"Ba": "8 Br (4 at 3.30 and 4 at 3.31 Å) [BaBr₈ triangular dodecahedron]", "Be": "4 Br (2 at 2.18 and 2 at 2.21 Å) [BeBr₄ tetrahedron, angles 106 to 113°]", "Br1": "1 Be at 2.21 Å and 2 Ba at 3.30 and 3.31 Å", "Br2": "1 Be at 2.18 Å and 2 Ba at 3.30 and 3.31 Å"}, "lowest_mixture_of_other_formulas": [{"formula": "BaBr2", "space_group": "Pnma", "share_of_atoms": 0.5, "formation_energy_eV_per_atom": -2.556, "structure_is_from": "the Materials Project"}, {"formula": "BeBr2", "space_group": "Ibam", "share_of_atoms": 0.5, "formation_energy_eV_per_atom": -1.137, "structure_is_from": "the Materials Project"}], "energy_above_that_mixture_meV_per_atom": 0}, "notes_on_the_results": {"notes": ["Through its 8 Br, Ba shares edges with 2 Ba and 2 Be, and corners with 4 Ba and 4 Be. Through its 4 Br, Be shares edges with 2 Ba, and corners with 4 Ba.", "The relaxed crystal is itself among the listed phases, one built by analogy with a form of BaZnCl₄.", "No moments survive from a start with parallel spins.", "The band gap is direct, at Γ."], "on_the_method": {"known_error": "On compounds with a large volume per atom in our tests, it missed measured formation enthalpies by 0.06 eV per atom and volumes by 1.7% on average. Its competing phases and elements may have used any of our builds. Put on one zero, their energies agreed within 0.13 meV per atom in nine of ten, but about one magnetic run in fifty ended in another state."}}, "run_times": {"relaxation_and_ground_state": ["The learned potential PET-MAD, first guess at the structure, which DFT may not use (24 atoms): 10 s on 4 vCPUs (AMD EPYC).", "r²SCAN+rVV10 single point, 2 runs (24 atoms): 8 s (3×3×3 k-mesh, spin-polarised) and 13 s (54 k-points) on 16 vCPUs (Intel Xeon).", "r²SCAN+rVV10 relaxation (24 atoms, 3×3×3 k-mesh, 5 steps): 11 s on 16 vCPUs (Intel Xeon).", "r²SCAN+rVV10 single point with band energies, 2 runs (24 atoms, 3×3×3 k-mesh): 8 s (bands at 4 k-points) and 24 s (bands at 47 k-points) on 16 vCPUs (Intel Xeon).", "Together these used 18 vCPU-minutes."]}}